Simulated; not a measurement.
{"formula": "ZnGeP2", "space_group": "I-42d", "property": "the elastic constants, and the bulk, shear and Young's moduli, in a hybrid", "method": {"name": "small strains in a hybrid, starting from the crystal as relaxed in B3LYP", "program": "dft", "run_in": "B3LYP", "as_run": ["The DFT code strained the relaxed crystal in B3LYP. Its stresses are corrected for a coarse k-mesh by runs of r²SCAN."], "in_general": "The crystal is strained slightly along each independent direction, in the hybrid that relaxed it and its own magnetic order. Each cell's atoms are relaxed on a coarse k-mesh, and r²SCAN's change of stress on a fine one corrects for that, except in a magnetic or correlated insulator, or where a strain nearly closes r²SCAN's gap. The moduli are Hill's means at 0 K. The DFT code relaxes the crystal and each strained cell's atoms, and gives the stresses. Our own scripts combine them and fit the constants."}, "notes": ["The DFT code strained the relaxed crystal in B3LYP. Its stresses are corrected for a coarse k-mesh by runs of r²SCAN."], "structure": {"cell": {"a": 5.545, "c": 10.902}, "sites": [["Zn", "4a", 0, 0, 0], ["Ge", "4b", 0, 0, 0.5], ["P", "8d", 0.2574, 0.25, 0.125]], "relaxed_in": "B3LYP", "starting_structure": "a measured one from the Crystallography Open Database"}, "values": {"bulk_modulus_in_GPa": 73, "shear_modulus_in_GPa": 53, "Young's_modulus_in_GPa": 127}, "notes_on_the_results": {"notes": ["Elastic constants in GPa (atoms relaxed under strains of about 1%, x along a and y in the plane of a and b): C₁₁ = 123, C₁₂ = 46.6, C₁₃ = 48.9, C₃₃ = 123, C₄₄ = 66.6, C₆₆ = 64.7.", "A polycrystal, by Hill's mean: bulk modulus 73.1 GPa, shear modulus 52.6 GPa, Young's modulus 127 GPa, Poisson's ratio 0.21.", "Held at the hybrid's lattice and not its own, and with its atoms relaxed, r²SCAN gives a bulk modulus of 66.4 GPa and a shear modulus of 52.0 GPa."]}, "run_times": {"this_calculation": ["r²SCAN relaxation in a fixed cell for the elastic constants, 3 runs (8 atoms, 147 k-points): from 17 s (3 steps) to 55 s (5 steps) on 4 vCPUs (AMD EPYC), summing to 2.0 min.", "r²SCAN relaxation in a fixed cell for the elastic constants, 2 runs (8 atoms, 147 k-points): 26 s (4 steps) and 26 s (5 steps) on 16 vCPUs (Intel Xeon).", "B3LYP relaxation in a fixed cell for the elastic constants, 4 runs (8 atoms, 32 k-points): from 38 s to 83 s (both of those: 2 steps) on 16 vCPUs, summing to 4.0 min.", "r²SCAN single point for the elastic constants, 8 runs (8 atoms): from 4 s (32 k-points) to 9 s (147 k-points) on 4 vCPUs (AMD EPYC), summing to 49 s.", "Together these used 90 vCPU-minutes."]}}